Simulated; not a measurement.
{"formula": "Zn4TeSe3", "space_group": "R3m", "property": "point defect", "of": {"defect": "interstitial H"}, "method": {"name": "r²SCAN+rVV10 supercell at one k-point, searched from several starting structures in PBEsol, corrected for its size, and set against HSE06's band edges", "program": "VASP 6.6.1, with our DFT code for the band edges and the permittivity, and pydefect 0.10.1 for the correction", "known_error": "Hydrogen's levels were 0.07 eV from measured ones on average in eight semiconductors; formation energies were 0.5 eV off for Schottky and Frenkel pairs, nearly all in halides, and a like calculation of neutral oxygen vacancies was 0.8 eV off."}, "notes": ["Charges from +1 to −1 were calculated, in a supercell of 56 atoms whose images lie 10.8 Å apart. There, at one mean-value k-point, away from Γ, VASP relaxed twelve defect structures with PBEsol, and then, with r²SCAN+rVV10, the best at each charge that the defect held. A relaxation stops, often at its first step in the second functional, once it is predicted to gain under 4 meV more in the first or 8 meV in the second, and that gain is counted. One that runs out of steps may have up to 50 meV left. The size correction (after Kumagai and Oba) uses a static permittivity of 9.6 to 9.8 by axis.", "H₂ is taken as no richer than at 1000 K and 1 bar, and all else is at 0 K.", "Only its likeliest places were calculated, so a lower one may have been missed. Only the nearest neighbours are listed, so longer bonds may be left out.", "The remaining notes are on the crystal's structure and ground state.", "Without spin–orbit coupling, a narrow gap in r²SCAN+rVV10 of a compound of Sb, Te, Hg or Tl can be too wide as well as too narrow.", "With spin–orbit coupling a gap in r²SCAN+rVV10 is usually too narrow, so it needn't be nearer the real one than the gap without."], "values": {"host_band_gap_eV": 1.52, "stable_charges": [1, -1], "transition_levels": [{"charges": "+1/-1", "above_valence_band_eV": 0.75, "below_conduction_band_eV": 0.77}], "formation_energy_with_fermi_level_at_valence_band_top_eV": {"+1": 1.62, "-1": 3.11}, "formation_energy_with_fermi_level_in_mid_gap_eV": 2.35, "growth_for_these_energies": {"favours_the_defect": "most", "chemical_potentials_from_elements_at_0_K_eV": {"H": -0.71}, "in_equilibrium_with": ["H₂ gas at 1000 K and 1 bar"]}}, "structure": {"cell": {"a": 4.07, "c": 39.843}, "sites": [["Zn", "3a", 0, 0, 0], ["Zn", "3a", 0, 0, 0.2418], ["Zn", "3a", 0, 0, 0.4943], ["Zn", "3a", 0, 0, 0.7469], ["Te", "3a", 0, 0, 0.3077], ["Se", "3a", 0, 0, 0.061], ["Se", "3a", 0, 0, 0.5557], ["Se", "3a", 0, 0, 0.8083]], "relaxed_in": "r²SCAN+rVV10", "starting_structure": "a calculated one from the Alexandria database"}, "ground_state": {"method": "r²SCAN+rVV10", "program": "our DFT code", "energy_above_hull_meV_per_atom": 23, "magnetic_order": "none"}, "notes_on_the_results": {"notes": ["Aligned by the mean electrostatic potential, HSE06's valence-band top lies 0.25 eV below r²SCAN+rVV10's, and its conduction-band bottom 0.27 eV above r²SCAN+rVV10's, whose gap is 1.00 eV with the supercell's settings. These values leave out spin–orbit coupling, which narrows the ground state's gap by 0.27 eV. Unless it is said below, a deep level stays put while those edges move, so its depth changes by that edge's shift.", "The level (+1/−1) takes more than one electron at once (negative U), and there the charge 0 lies 0.32 eV higher with its hole self-trapped (and its self-interaction taken out).", "At a charge of +1, it has 1 Te at 1.71 Å and 1 Zn at 1.88 Å. At a charge of −1, it has 2 Zn at 1.70 to 1.72 Å, and 2 Zn atoms have moved 0.7 Å towards it.", "The following capture's numbers are only for information, and aren't settled, since one of its two states is never stable. At a charge of 0 the defect can capture an electron from the conduction-band bottom, which frees 1.10 eV. The atoms then move, by 7.3 amu^½ Å in mass-weighted distance, and give 0.83 eV to phonons, so the emission peaks at 0.26 eV. Of that relaxation, 0.09 eV is the correction for the cell's size, mostly for the ions' polarisation beyond it. The motion and its forces are only those within the cell. By the forces that set off that motion, the phonons' mean energy is 32 meV, and so the Huang–Rhys factor is 26. That makes the band 0.38 eV wide at half its height in the cold, and 0.52 eV at 300 K. The two states' parabolas cross 0.02 eV up, which is the classical barrier to capture without light. Any error in HSE06's gap passes into these energies. This capture is at the level (0/−1), 0.42 eV above the valence-band top and 1.10 eV below the conduction-band bottom. That isn't among the levels above, since the state at a charge of 0 misses being stable by 0.32 eV where it comes nearest. In that state the hole traps itself. 28% of its orbital is on one H, with 15% on one Te, 14% on one Zn and 15% in all on two Se nearby. The H's 2 bonds to Zn, of 1.70 to 1.72 Å, lengthen by between 0.02 and 1.00 Å. The H moves 0.65 Å relative to those neighbours.", "With the Fermi level at the valence-band top, the formation energy is 2.69 eV at a charge of 0. By these runs that charge is never stable."]}, "run_times": {"this_property": ["Our DFT code, r²SCAN single point, 2 runs (8 atoms): 8 s (64 k-points) and 9 s (256 k-points) on 4 vCPUs.", "Our DFT code, r²SCAN single point with band energies, 3 runs (8 atoms): from 7 s (64 k-points, bands at 3 k-points) to 22 s (64 k-points, bands at 48 k-points) on 4 vCPUs, summing to 36 s.", "Our DFT code, HSE06 single point (8 atoms, 100 k-points): 50 s on 16 vCPUs (AMD EPYC).", "Our DFT code, r²SCAN DFPT Γ-point phonons, permittivity and Born charges with their ground state (8 atoms, 128 k-points, 432-point k-mesh for the density and further k-points of its own for the field's response): 63 s on 16 vCPUs (AMD EPYC).", "pydefect, finite-size charge corrections, 16 runs: 2 to 4 s each on 4 vCPUs (AMD EPYC), summing to 48 s.", "Its runs, timed or not, include those on the perfect crystal, and any on an element, but not those behind its hull of competing phases."]}}